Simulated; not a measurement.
{"formula": "CdVO3Cl", "space_group": "Pnma", "property": "band gap under pressure", "method": {"name": "r²SCAN, from cells of slightly less and more volume with the shape and atoms relaxed, at 0 K", "program": "dft", "known_error": "In our tests of r²SCAN on nine mostly stiff crystals without moments, the gap's dE/d ln V was on average 1.0 eV from the measured one and its dE/dP 7 meV per GPa, though a soft crystal's error per GPa can be many times that."}, "notes": ["The remaining notes are on the crystal's structure and ground state.", "In our tests on thirteen oxides of pentavalent V, the gap in r²SCAN was from 13% narrower than the measured one to 30% wider, and more often wider."], "caution": "Some of these results are doubtful; see the notes after them.", "values": {"gap_slope_with_pressure_meV_per_GPa": 9.7, "gap_slope_with_log_volume_eV": -0.39, "least_direct_gap_slope_with_log_volume_eV": -0.55, "hydrostatic_bulk_modulus_GPa": 40.4}, "structure": {"cell": {"a": 15.822, "b": 3.643, "c": 6.864}, "sites": [["Cd", "4c", 0.1676, 0.25, 0.0769], ["V", "4c", 0.4962, 0.25, 0.8181], ["O", "4c", 0.0088, 0.25, 0.3953], ["O", "4c", 0.0786, 0.25, 0.822], ["O", "4c", 0.4074, 0.25, 0.6819], ["Cl", "4c", 0.2307, 0.25, 0.4401]], "relaxed_in": "r²SCAN", "starting_structure": "a calculated one from the Materials Project"}, "ground_state": {"method": "r²SCAN", "program": "dft", "energy_above_hull_meV_per_atom": 4, "band_gap_eV": 2.95, "magnetic_order": "none"}, "notes_on_the_results": {"notes": ["With 2% less and more volume (steps of 0.02 in ln V), and the shape and atoms relaxed, the pressure changes by +0.87 and −0.75 GPa, which is a bulk modulus of 40.4 GPa. Each 1% of volume changes a by 0.81%, b by 0.08% and c by 0.11%.", "The r²SCAN gap changes by +9 meV when squeezed and by −7 meV when stretched, so dE/d ln V is −0.39 eV and dE/dP is 9.7 meV per GPa.", "The least direct gap changes by +12 meV when squeezed and by −10 meV when stretched, so its dE/d ln V is −0.55 eV and its dE/dP is 13.6 meV per GPa.", "A slope of under 1 eV in the volume is within the method's error, so even its sign is unsure."]}, "run_times": {"this_property": ["r²SCAN relaxation in a fixed cell, 6 runs (24 atoms, 100 k-points): from 32 s (4 steps) to 71 s (6 steps) on 16 vCPUs (Intel Xeon), summing to 4.4 min.", "r²SCAN single point with band energies, 3 runs (24 atoms, 30 k-points, bands at 41 k-points): 6 to 18 s each on 16 vCPUs, summing to 40 s.", "Together these used 81 vCPU-minutes."]}}